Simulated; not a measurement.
{"fragment": "Cl2", "formula": "Cl2", "face": "C54-TiSi₂(111)", "about": "Part of a network of reactions for the thermal atomic layer deposition of TiSi2 on itself. The slab was cut from the crystal at rev-vdW-DF2's lattice (a = 4.805, b = 8.267, c = 8.541 Å), and is 6.9 Å thick, with its lowest 42% of atoms held and Si outermost. In rev-vdW-DF2 it had the lowest surface energy of 26 endings of 9 low-index faces that aren't polar, each in its smallest cell, at chemical potentials midway between those of the film's equilibria with its two neighbouring solids. In rev-vdW-DF2's tests of this slab with Cl, CO and an adatom, a finer k-mesh than the energies' moved an energy of adsorption by up to 0.01 eV (1.1%), a wider cell (where the site was the same) by 0.006 eV (0.5%), and more held layers by 0.04 eV (3.5%), where the percentages are of those energies' mean size. The film is taken to be this form of the crystal, though it may grow in another, or be amorphous.", "method": "Plane-wave PAW DFT. rev-vdW-DF2 made the structures and vibrations, from starts that learned potentials proposed, and r²SCAN+rVV10, optB88-vdW and RPBE are single points on those structures. optB88-vdW is close kin to rev-vdW-DF2, so their agreement shows little, and RPBE has no dispersion, so it binds large fragments too weakly. A star marks what is adsorbed. Each fragment is alone in its cell on a clean face, where a film that grows is crowded and rough. Energies are electronic, with no zero-point energy unless they say so. The slab is Ti24Si48, with its lowest 30 atoms held, in a cell of 1.36 nm² by 22.5 Å, with a dipole correction. Its k-mesh is 2×2 shifted for structures and 3×3 for energies, which are extrapolated from a Gaussian smearing of 0.2 eV. Each energy had a search for lower electronic states. rev-vdW-DF2's also tested for a magnet, and the other methods have spin only where it found one. Free molecules and solids were relaxed in rev-vdW-DF2 too, in cells and meshes of their own, and each method has one cutoff for them and the slab. Atoms count as bonded within 1.22 times the sum of their covalent radii plus 0.1 Å, and hollows of different stacking aren't told apart. Wavenumbers are with the slab held still, so by the reduced mass the stretch of a bond to one of its atoms is too low, by up to about half where that atom is much the lighter.", "search": "The learned potential PET-MAD relaxed 40 starts, which were made by docking it at random sites. Another learned potential relaxed 48 more starts. DFT relaxed 4 of the proposed structures.", "known_errors": ["Against 9 binding energies of H, O and small molecules on Ru, Rh and Ir, derived from measurements, the mean absolute error was 0.33 eV (29% of the mean size) in rev-vdW-DF2, 0.49 (43%) in r²SCAN+rVV10, 0.33 (29%) in optB88-vdW and 0.29 (25%) in RPBE. In rev-vdW-DF2, all of them were too strong. RPBE's error is mostly that of NH₃ and two alkanes, which it binds too weakly or not at all. In rev-vdW-DF2, 7 differences between them of over 0.2 eV (0.61 on average) were 25% off, and 100% had the right sign. So rev-vdW-DF2 missed our pass mark (0.2 eV and 25%, with differences under 50% off and 85% right in sign). Trends between faces are barely tested. No measured case had a halogen, a precursor or a large ligand, or was on Mo or a compound.", "A random 75 early fragments were searched again, about three times as hard and from another seed. In rev-vdW-DF2 that found a state over 0.1 eV lower (3% of a mean formation energy) in 6 of them, by at most 0.8 eV. The larger ones among them had had about 50 to 65 starts on PET-MAD, where later ones have 112."], "first_starts_that_became_something_else_on_PET-MAD": {"2 Cl*": 40}, "outcome": "No minimum was found in which it stays whole. In rev-vdW-DF2 the lowest of its starts relaxed to 2 Cl*.", "run_times": ["a search for a fragment's poses with the learned potential PET-MAD (74 atoms): 157 s on 16 vCPUs (AMD EPYC).", "relaxations with a learned potential, and not DFT (74 atoms): 4 s on one shared H100.", "rev-vdW-DF2 relaxation of a slab, 5 runs (72 to 74 atoms): 25 to 201 s each on 16 vCPUs (AMD EPYC).", "rev-vdW-DF2 single point on a slab, with a search for lower electronic states, 2 runs (72 atoms): 15 to 176 s each on 16 vCPUs (AMD EPYC).", "r²SCAN+rVV10 single point on a slab, with a search for lower electronic states (72 atoms): 68 s on 16 vCPUs (AMD EPYC).", "optB88-vdW single point on a slab, with a search for lower electronic states (72 atoms): 23 s on 16 vCPUs (AMD EPYC).", "RPBE single point on a slab, with a search for lower electronic states (72 atoms): 31 s on 16 vCPUs (AMD EPYC)."]}